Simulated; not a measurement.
{"formula": "Cu5Zn", "space_group": "P-62m", "property": "relaxed structure and formation energy", "method": {"name": "r²SCAN", "program": "dft", "known_error": "On alloys and other crystals with few anions or none in our tests, it missed measured formation enthalpies by 0.05 eV per atom and volumes by 1.5% on average. Its competing phases and elements may have used any of our builds. Put on one zero, their energies agreed within 0.13 meV per atom in nine of ten, but about one magnetic run in fifty ended in another state."}, "notes": ["A learned potential took the relaxation's first steps, and DFT finished it. No distortion of lower symmetry was looked for, except any that an order of spins or orbitals brings, so the crystal may be unstable against one.", "The hull is built from a list of measured and predicted phases of these elements, in the same method. Most of those were relaxed by a learned potential and then loosely by DFT, which in a few left the potential's cell as it was.", "In our tests the cohesive energies of 22 transition metals missed by 0.4 eV per atom on average, and a compound carries its elements' errors in proportion.", "The states at the Fermi level are averaged over about 0.1 eV.", "A label such as Cu1 counts that element's sites, in the structure's order.", "The formation energy is relative to fcc Cu and hcp Zn."], "structure": {"cell": {"a": 4.417, "c": 4.169}, "sites": [["Cu", "2c", "1/3", "2/3", 0], ["Cu", "3g", 0.3365, 0, 0.5], ["Zn", "1a", 0, 0, 0]], "relaxed_in": "r²SCAN", "before_relaxation": {"source": "a calculated one from the Alexandria database", "space_group": "P-62m", "cell": {"a": 4.494, "c": 4.204}, "sites": [["Cu", "2c", "1/3", "2/3", 0], ["Cu", "3g", 0.3366, 0, 0.5], ["Zn", "1a", 0, 0, 0]]}}, "values": {"formation_energy_eV_per_atom": -0.047, "energy_above_hull_meV_per_atom": 3, "cohesive_energy_eV_per_atom": 3.54, "band_gap_eV": 0.0, "states_at_fermi_level_per_eV_per_atom": 0.27, "unenhanced_sommerfeld_coefficient_mJ_per_K2_per_mol_of_atoms": 0.64, "density_g_per_cm3": 9.03, "volume_Å3_per_atom": 11.74, "magnetic_order": "none", "dimensions_of_bonding": 3, "is_polar": false, "nearest_neighbours_Å": {"Cu–Cu": 2.54, "Cu–Zn": 2.55}, "neighbours": {"Cu1": "9 Cu at 2.55 Å and 3 Zn at 2.55 Å [anticuboctahedron]", "Cu2": "10 Cu (4 at 2.54, 4 at 2.55 and 2 at 2.57 Å) and 2 Zn at 2.56 Å [anticuboctahedron]", "Zn": "12 Cu (6 at 2.55 and 6 at 2.56 Å) [anticuboctahedron]"}, "lowest_mixture_of_other_formulas": [{"formula": "Cu3Zn", "space_group": "Pm-3m", "share_of_atoms": 0.667, "formation_energy_eV_per_atom": -0.076, "structure_is_by_analogy": true}, {"formula": "Cu", "share_of_atoms": 0.333}], "energy_above_that_mixture_meV_per_atom": 3}, "notes_on_the_results": {"notes": ["Another structure of this formula, one from Alexandria in space group C2/m, lies 2 meV per atom below the crystal, which counts as a tie, and has nearly the same volume.", "No lower state came from starting with parallel spins."]}, "run_times": {"relaxation_and_ground_state": ["The learned potential PET-MAD, first guess at the structure, which DFT may not use (6 atoms): 14 s on 4 vCPUs (AMD EPYC).", "r²SCAN single point, 5 runs (6 atoms): from 11 s (576 k-points, light settings) to 23 s (1,452 k-points) on 4 vCPUs (Intel Xeon), summing to 81 s.", "r²SCAN relaxation, 2 runs (6 atoms): 21 s (9×9×9 k-mesh, 5 steps) and 31 s (1,452 k-points, 4 steps) on 4 vCPUs (Intel Xeon).", "r²SCAN single point with band energies (6 atoms, 810 k-points, bands at 255 k-points): 38 s on 4 vCPUs (Intel Xeon).", "Together these used 12 vCPU-minutes."]}}